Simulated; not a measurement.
{"formula": "NpH2", "space_group": "Fm-3m", "property": "altermagnetism and spin splitting", "method": {"name": "r²SCAN", "program": "dft", "known_error": "Its classing of a given order agreed with a second analysis for all 137 antiferromagnets in our tests, so it is as sure as the calculated order and structure."}, "notes": ["These values belong to the calculated collinear order, which may well not be the real one, and another order would have others.", "The values leave out spin–orbit coupling.", "The remaining notes are on the crystal's structure and ground state.", "A real form can lie above another if it is made at high pressure or temperature. DFT can also misrank two forms, as r²SCAN puts rutile above anatase, and hcp Co above bcc.", "A partly filled 5f shell has several states in r²SCAN, and a calculation can end in one that is up to 0.1 eV per atom above the lowest, with another gap and another ranking of the magnetic orders. In our tests, r²SCAN's volumes for metals with moments on uranium, plutonium or americium ran from 6% too small to 15% too large.", "The moments on neptunium are the spins alone, without the orbital moment, which opposes the spin and is usually as large or larger. The real moments on neptunium, and their order, may be quite different, and in many such metals they vanish.", "DFT can miss strong correlation in the 5f bands of neptunium, so the real states at the Fermi level may be quite different.", "r²SCAN can give a metal moments that are too large, or that the real one lacks, and can choose the wrong order."], "caution": "The crystal's structure or ground state is in some doubt; see the notes after the results.", "structure": {"cell": {"a": 5.34}, "sites": [["Np", "4a", 0, 0, 0], ["H", "8c", 0.25, 0.25, 0.25]], "relaxed_in": "r²SCAN", "starting_structure": "a calculated one from the Materials Project"}, "values": {"is_altermagnet": false, "largest_spin_moment_within_a_sphere_μB": 3.26}, "ground_state": {"method": "r²SCAN", "program": "dft", "energy_above_hull_meV_per_atom": 20, "magnetic_order": "antiferromagnetic"}, "notes_on_the_results": {"notes": ["In the calculated order, spins are opposed in 1/3 of the Np–Np pairs at 3.78 Å and in 1/3 at 5.34 Å. The real crystal's pattern can be another.", "It isn't an altermagnet, since a translation takes one spin's atoms to the other's, which makes the two spins' bands the same at every k-point. None of the orders that were searched is one.", "The remaining notes are on the crystal's structure and ground state.", "The crystal lies 20 meV per atom above another structure of this formula, one built by analogy with a form of ThH₂, in space group Fm-3m too but with its atoms arranged differently.", "In its magnetic order, a distortion strains the crystal by up to 1.5%, which is averaged out in the structure that is given.", "Spin–orbit coupling takes the ground state's density of states at the Fermi level from 0.28 to 0.35 per eV per atom."]}}